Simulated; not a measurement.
{"formula": "Tl2TaBr2Cl4", "space_group": "C2/m", "property": "relaxed structure and formation energy", "method": {"name": "r²SCAN+rVV10", "program": "our DFT code"}, "notes": ["A learned potential took the relaxation's first steps, and DFT finished it. No distortion of lower symmetry was looked for, except any that an order of spins or orbitals brings, so the crystal may be unstable against one.", "The values with spin–orbit coupling rest on a further run, with no atom moved and the spins started along c. All the others leave it out. In our tests on six compounds, our DFT code and VASP differed by 0.01 eV per atom on average in the coupling's effect on the formation energy.", "The hull is built from a list of measured and predicted phases of these elements, in the same method. Most of those were relaxed by a learned potential and then loosely by DFT, which in a few left the potential's cell as it was.", "In our tests the cohesive energies of 22 transition metals missed by 0.4 eV per atom on average, and a compound carries its elements' errors in proportion.", "Without spin–orbit coupling, which lowers free atoms of Tl, Pb, Bi and Po, the cohesive energy is too high.", "Our list of phases has no other structure of this formula, so none was compared.", "Its gap is called direct or indirect in the zone of the magnetic cell, which is twice as large as the crystal's primitive cell and folds its bands.", "Without a U, the gap in r²SCAN+rVV10 of a compound with moments on an open d shell can be several times too narrow.", "The magnetic orders were compared without spin–orbit coupling, which is strong on Ta, and can change which is lowest.", "r²SCAN+rVV10 can choose the wrong magnetic order, or give one to a crystal that really has none."], "structure": {"cell": {"a": 12.605, "b": 6.894, "c": 6.967, "beta": 124.12}, "sites": [["Tl", "4i", 0.2459, 0, 0.7605], ["Ta", "2a", 0, 0, 0], ["Br", "4i", 0.2475, 0, 0.2747], ["Cl", "8j", 0.0116, 0.2425, 0.7666]], "relaxed_in": "r²SCAN+rVV10", "before_relaxation": {"source": "a calculated one from the Alexandria database", "space_group": "C2/m", "cell": {"a": 12.975, "b": 7.144, "c": 7.192, "beta": 123.04}, "sites": [["Tl", "4i", 0.2523, 0, 0.7818], ["Ta", "2a", 0, 0, 0], ["Br", "4i", 0.2365, 0, 0.2882], ["Cl", "8j", 0.0262, 0.238, 0.7918]]}}, "values": {"formation_energy_eV_per_atom": -1.324, "energy_above_hull_meV_per_atom": 24, "cohesive_energy_eV_per_atom": 3.69, "band_gap_eV": 0.29, "gap_is_direct": false, "least_direct_gap_eV": 0.51, "density_g_per_cm3": 5.91, "volume_Å3_per_atom": 27.85, "magnetic_order": "antiferromagnetic", "kind_of_order_is_decided_in_this_method": true, "net_moment_μB_per_formula_unit": 0.0, "formation_energy_with_spin_orbit_eV_per_atom": -1.281, "band_gap_with_spin_orbit_eV": 0.24, "dimensions_of_bonding": 3, "is_polar": false, "nearest_neighbours_Å": {"Ta–Cl": 2.39, "Ta–Br": 2.59, "Tl–Br": 3.4}, "neighbours": {"Tl": "4 Br (1 at 3.40, 2 at 3.46 and 1 at 3.57 Å) [TlBr₄ square, angles 85 to 95°]", "Ta": "4 Cl at 2.39 Å and 2 Br at 2.59 Å [TaCl₄Br₂ octahedron]", "Br": "1 Ta at 2.59 Å and 4 Tl (1 at 3.40, 2 at 3.46 and 1 at 3.57 Å)", "Cl": "1 Ta at 2.39 Å"}, "shortest_distances_of_other_pairs_Å": {"Tl–Cl": 3.41}, "lowest_mixture_of_other_formulas": [{"formula": "TlTaCl6", "space_group": "C2/c", "share_of_atoms": 0.444, "formation_energy_eV_per_atom": -1.597, "structure_is_from": "the Materials Project"}, {"formula": "TlBr", "space_group": "Pm-3m", "share_of_atoms": 0.311, "formation_energy_eV_per_atom": -0.954, "structure_is_from": "the Materials Project"}, {"formula": "Ta2Cl5", "space_group": "Ia-3d", "share_of_atoms": 0.156, "formation_energy_eV_per_atom": -1.591, "structure_is_from": "the Materials Project"}, {"formula": "TlTaBr6", "space_group": "C2/c", "share_of_atoms": 0.089, "formation_energy_eV_per_atom": -1.049, "structure_is_from": "Alexandria"}], "energy_above_that_mixture_meV_per_atom": 24}, "notes_on_the_results": {"notes": ["Through its 4 Br, Tl shares edges with 4 Tl, and corners with 4 Tl (Tl–Br–Tl 170 to 179°) and 4 Ta. Through its 2 Br and 4 Cl, Ta shares corners with 8 Tl.", "The formation energy is relative to hcp Tl, bcc Ta, solid Br₂ and Cl₂ molecules.", "Spin–orbit coupling changes the gap by at most a third, and on average narrows the direct gaps by under a third of the least one, so the bands are taken not to be inverted by it."], "on_the_method": {"known_error": "On compounds with a large volume per atom in our tests, it missed measured formation enthalpies by 0.06 eV per atom and volumes by 1.7% on average. Its competing phases and elements may have used any of our builds. Put on one zero, their energies agreed within 0.13 meV per atom in nine of ten, but about one magnetic run in fifty ended in another state."}}, "run_times": {"relaxation_and_ground_state": ["The learned potential PET-MAD, first guess at the structure, which DFT may not use (9 atoms): 17 s on 4 vCPUs (AMD EPYC).", "Our DFT code, r²SCAN+rVV10 single point, 2 runs (9 atoms): 10 s (120 k-points, light settings) and 22 s (48 k-points, spin-polarised) on 4 vCPUs (Intel Xeon).", "Our DFT code, r²SCAN+rVV10 single point, 9 runs (spin-polarised, light settings): from 8 s (18 atoms, 60 k-points) to 24 s (18 atoms, 64 k-points) on 16 vCPUs (Intel Xeon), summing to 2.0 min.", "Our DFT code, r²SCAN+rVV10 relaxation, 4 runs (spin-polarised): from 26 s (9 atoms, 144 k-points, 7 steps) to 32 s (9 atoms, 384 k-points, 2 steps) on 16 vCPUs (Intel Xeon), summing to 1.9 min.", "Our DFT code, r²SCAN+rVV10 single point with band energies, 4 runs (18 atoms, spin-polarised): from 10 s (24 k-points, bands at 12 k-points) to 55 s (192 k-points, bands at 96 k-points) on 16 vCPUs (Intel Xeon), summing to 2.1 min.", "Our DFT code, r²SCAN+rVV10+SOC single point with band energies, 2 runs (18 atoms, 24 k-points): 69 s (with a search for the band edges over many further k-points) and 75 s (bands at 12 k-points) on 16 vCPUs (Intel Xeon).", "Together these used 2.3 vCPU-hours."]}}